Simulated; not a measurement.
{"formula": "Ba2Pt2Sn", "space_group": "Immm", "property": "plasma frequency and Fermi velocity", "method": {"name": "r²SCAN", "program": "The DFT code and BoltzTraP2 26.3.1", "known_error": "In our tests on 28 metals, its plasma frequencies missed the measured ones by 13% in the median and were mostly too high, most of all in the magnets Fe and FeSn, at 1.7 and 2.6 times the measured."}, "notes": ["BoltzTraP2 interpolated the bands from 613 irreducible k-points. The sums over the Fermi surface are at 300 K, without spin–orbit coupling. The plasma frequency is Drude's, unscreened. All electrons are taken to have one mean free path λ, which isn't calculated. Correlations that make electrons heavier are left out."], "values": {"plasma_frequency_eV": 3.81, "rms_fermi_velocity_1e5_m_per_s": 5.48, "resistivity_times_mean_free_path_1e-16_ohm_m2": 20.2, "lowest_plasma_frequency_eV": 1.61, "highest_plasma_frequency_eV": 5.22, "resistivity_times_mean_free_path_along_best_axis_1e-16_ohm_m2": 11.9, "resistivity_times_mean_free_path_along_worst_axis_1e-16_ohm_m2": 77.4}, "structure": {"cell": {"a": 4.64, "b": 5.922, "c": 10.047}, "sites": [["Ba", "4i", 0, 0, 0.3018], ["Pt", "4g", 0, 0.2615, 0], ["Sn", "2b", 0, 0.5, 0.5]], "relaxed_in": "r²SCAN", "starting_structure": "a calculated one from the Alexandria database"}, "ground_state": {"method": "r²SCAN", "program": "dft", "energy_above_hull_meV_per_atom": 83, "magnetic_order": "none"}, "notes_on_the_results": {"notes": ["The plasma frequency is 5.22 eV along a, 3.69 along b and 1.61 along c, with a root mean square of 3.81. On their own k-mesh, these sums have 0.51 states per eV and atom at the Fermi level.", "The resistivity times λ is 11.9 × 10⁻¹⁶ Ω m² along a, 19.3 along b and 77.4 along c, with a harmonic mean of 20.2."]}, "run_times": {"this_property": ["r²SCAN single point with band energies, 2 runs (5 atoms, 320 k-points): 11 s (bands at 102 k-points) and 17 s (bands at 258 k-points) on 4 vCPUs (AMD EPYC).", "r²SCAN single point with band energies, 3 runs (5 atoms, 320 k-points): from 6 s to 14 s (both of those: bands at 320 k-points) on 16 vCPUs, summing to 31 s.", "BoltzTraP2, band interpolation and Boltzmann transport, 3 runs (5 atoms, 3 bands): from 3 s (102 irreducible k-points) to 5 s (613 irreducible k-points) on 4 vCPUs (Intel Xeon), summing to 13 s.", "Together these used 11 vCPU-minutes."]}}